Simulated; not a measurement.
{"step": "TiCpCl2* + Al(CH3)2Cl2* → Ti(CH3)CpCl2* + Al(CH3)Cl2*", "abbreviations": {"Cp": "cyclopentadienyl, C5H5"}, "face": "Al₃Ti(110)", "about": "Part of a network of reactions for the thermal atomic layer deposition of Al3Ti on itself. The slab was cut from the crystal at rev-vdW-DF2's lattice (a = 3.833, c = 8.610 Å), and is 8.1 Å thick, with its lowest 57% of atoms held and Al outermost. In rev-vdW-DF2 it had the lowest surface energy of 23 endings of 9 low-index faces that aren't polar, each in its smallest cell, at chemical potentials midway between those of the film's equilibria with its two neighbouring solids. In rev-vdW-DF2's tests of this slab with Cl, CO and an adatom, a finer k-mesh than the energies' moved an energy of adsorption by up to 0.03 eV (1.9%), a wider cell (where the site was the same) by 0.007 eV (0.5%), and more held layers by 0.07 eV (4.5%), where the percentages are of those energies' mean size.", "method": "Plane-wave PAW DFT in our DFT code. rev-vdW-DF2 made the structures and vibrations, from starts that learned potentials proposed, and r²SCAN+rVV10, optB88-vdW and RPBE are single points on those structures. optB88-vdW is close kin to rev-vdW-DF2, so their agreement shows little, and RPBE has no dispersion, so it binds large fragments too weakly. A star marks what is adsorbed. Each fragment is alone in its cell on a clean face, where a film that grows is crowded and rough. Energies are electronic, with no zero-point energy unless they say so. The slab is Al88Ti24, with its lowest 64 atoms held, in a cell of 1.87 nm² by 27.5 Å, with a dipole correction. Its k-mesh is 2×2 shifted for structures and 2×2 shifted for energies, which are extrapolated from a Gaussian smearing of 0.2 eV. Each energy had a search for lower electronic states. rev-vdW-DF2's also tested for a magnet, and the other methods have spin only where it found one. Wavenumbers are with the slab held still, so by the reduced mass the stretch of a bond to one of its atoms is too low, by up to about half where that atom is much the lighter. Reactants and products are each at their lowest found, and apart, from runs that aren't among those timed here. Atoms count as bonded within 1.22 times the sum of their covalent radii plus 0.1 Å, and hollows of different stacking aren't told apart.", "search": "The learned potential PET-MAD began 36 scans and 80 guesses with the bonds half made, and refined the lowest. Another learned potential climbed from 32 copies of the lowest tops. DFT tried 1 of the lowest paths, and a lower one may exist. Moves between sites and conformers are taken to be faster than the step. One calculator jumped between all these structures, which is the likely cause of any warning on its trajectory's energy.", "known_errors": ["Against 15 barriers of small molecules on Ru, Rh, Ir and NiAl, derived from measurements (three are those of functionals that match molecular beams, one of them RPBE), the mean absolute error was 0.41 eV (46% of the mean size) in rev-vdW-DF2, 0.50 (55%) in r²SCAN+rVV10, 0.35 (39%) in optB88-vdW and 0.16 (18%) in RPBE. On average rev-vdW-DF2 put the 7 from the gas 0.56 eV (77%) too low, the 5 splittings on the surface 0.29 eV (31%) too low and the 3 recombinations 0.28 eV (22%) too high. In rev-vdW-DF2, 29 differences between them of over 0.2 eV (0.87 on average) were 58% off, and 86% had the right sign. So rev-vdW-DF2 missed our pass mark (0.2 eV and 25%, with differences under 50% off and 85% right in sign). RPBE met it. Trends between faces are barely tested. No measured case had a halogen, a precursor or a large ligand, or was on Mo or a silicide.", "In all 26 whole reactions that were checked against tabulated enthalpies (of metal halides, carbonyls and RuO₄), all four methods put the way from the gaseous precursor to the film too far uphill, by a mean 1.6 to 1.9 eV a molecule (47% to 57% of the mean size). Their spread doesn't show this error, and how it's shared among the steps is unknown.", "A random 162 steps were searched again on PET-MAD alone, about three times as hard and from another seed. In rev-vdW-DF2 its top was over 0.1 eV lower (about 14% of a typical barrier) in 24, and that much higher in 11. Only 10 of the lower ones were converged saddles that lead to the products, and those were at most 0.5 eV lower.", "As a test of the program alone, VASP made r²SCAN+rVV10 single points on the same structures for 1099 steps of smaller fragments without spin. Its barriers differed from our DFT code's by a mean 0.004 eV (0.6% of their mean size), and by at most 0.03."], "outcome": "On the lowest proposed path DFT couldn't converge this step's saddle, so the barrier is only an estimate, which may be too high or too low. The top is no stationary point: DFT relaxed it with its reacting coordinates held where PET-MAD's path was highest, and with springs on any other bond within the adsorbate that was about to part. ", "reaction_energy_eV": {"rev-vdW-DF2": 0.31, "r²SCAN+rVV10": 0.45, "optB88-vdW": 0.44, "RPBE": 0.88, "range": "0.57 eV, 110% of their mean size (0.14 eV without RPBE)", "signs": "agree"}, "in_rev-vdW-DF2": {"apart": {"TiCpCl2*": "Ti to 4 Al and 1 Ti; Cl to 1 Al (×2)", "Al(CH3)2Cl2*": "Cl to 1 Al (×2)", "Al(CH3)Cl2*": "Al to 4 Al and 1 Ti; Cl to 1 Al (×2)", "Ti(CH3)CpCl2*": "Ti to 4 Al and 1 Ti; C to 1 Al (×3); Cl to 1 Al (×2)"}, "at_the_top": {"bonds_to_the_slab_Å": {"Ti1–Al(s)": [2.73, 3.1], "Ti1–Ti(s)": [3.24], "Cl12–Al(s)": [2.24], "Cl13–Al(s)": [2.4], "C19–Al(s)": [2.12]}, "own_bonds_Å": {"Ti1–C2": 2.4, "Ti1–C4": 2.42, "C2–C4": 1.42, "Ti1–C6": 2.44, "C4–C6": 1.41, "Ti1–C8": 2.43, "C6–C8": 1.42, "Ti1–C10": 2.42, "C2–C10": 1.42, "C8–C10": 1.41, "Ti1–Cl12": 2.83, "Ti1–Cl13": 2.48, "Al14–C15": 1.94, "Ti1–C19": 2.44, "Al14–Cl23": 2.13, "Al14–Cl24": 2.13}, "bader_charge_e": -1.44, "bader_charges_e": {"Ti1": 1.39, "C2": -0.18, "C4": -0.16, "C6": -0.12, "C8": -0.14, "C10": -0.11, "Cl12": -0.81, "Cl13": -0.77, "Al14": 2.24, "C15": -0.74, "C19": -0.72, "Cl23": -0.83, "Cl24": -0.84}, "work_function_eV": {"clean": 4.31, "with_it": 4.09}, "d_band_centre_of_the_bonded_atoms_when_clean_eV": 1.23, "largest_move_of_a_slab_atom_Å": 0.18}}, "notes": ["Whatever has over nine atoms other than H is in a wider cell than the rest. Each energy is taken against its own cell's clean slab.", "Past the top further bonds part, to give Ti(CH3)CpCl* + Al(CH3)Cl2* + Cl*, so the path doesn't end at the equation's products, and any backward rate follows only from detailed balance."], "doubts": ["Some of these results are doubtful; see the notes after them."], "notes_on_the_results": {"doubts": ["TiCpCl2* has a moment in r²SCAN+rVV10 that differs from rev-vdW-DF2's by over 2 μB, so that energy may include the slab's own magnetism."]}, "run_times": ["a search for a fragment's poses with the learned potential PET-MAD (125 atoms): 959 s on 16 vCPUs (AMD EPYC).", "a search for a step's saddles with the learned potential PET-MAD (136 atoms): 6,753 s on 16 vCPUs (AMD EPYC).", "rev-vdW-DF2 search for a saddle and its ends in our DFT code, with the learned potential PET-MAD choosing the steps, 2 runs (136 atoms): 2,277 to 26,224 s each on 16 vCPUs (Intel Xeon).", "rev-vdW-DF2 relaxation of a slab in our DFT code (112 atoms): 39 s on 16 vCPUs (AMD EPYC).", "rev-vdW-DF2 single point on a slab in our DFT code, with a search for lower electronic states, 3 runs (112 to 136 atoms): 21 to 275 s each on 16 vCPUs (AMD EPYC).", "r²SCAN+rVV10 single point on a slab in our DFT code, with a search for lower electronic states, 2 runs (112 to 136 atoms): 121 to 144 s each on 16 vCPUs (AMD EPYC).", "optB88-vdW single point on a slab in our DFT code, with a search for lower electronic states, 2 runs (112 to 136 atoms): 41 to 77 s each on 16 vCPUs (AMD EPYC).", "RPBE single point on a slab in our DFT code, with a search for lower electronic states, 2 runs (112 to 136 atoms): 27 to 46 s each on 16 vCPUs (AMD EPYC, Intel Xeon).", "searches for saddles and their ends with a learned potential, and not DFT (136 atoms): 47 s on one shared H100.", "rev-vdW-DF2 force constants of an adsorbate by finite differences in our DFT code, 4 runs (136 atoms): 1,523 to 2,965 s each on 16 vCPUs (AMD EPYC, Intel Xeon)."]}